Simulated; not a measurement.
{"formula": "VAsO4", "space_group": "P2_1/c", "property": "band gap and magnetic moments under pressure", "method": {"name": "r²SCAN, from cells of slightly less and more volume with the shape and atoms relaxed, at 0 K", "program": "dft", "known_error": "In our tests of r²SCAN on nine mostly stiff crystals without moments, the gap's dE/d ln V was on average 1.0 eV from the measured one and its dE/dP 7 meV per GPa, though a soft crystal's error per GPa can be many times that, and those tests say nothing of a magnet's slopes."}, "notes": ["The remaining notes are on the crystal's structure and ground state.", "r²SCAN can choose the wrong magnetic order, or give one to a crystal that really has none."], "caution": "The crystal's structure or ground state is in some doubt; see the notes after the results.", "values": {"gap_slope_with_pressure_meV_per_GPa": null, "gap_slope_with_log_volume_eV": null, "least_direct_gap_slope_with_log_volume_eV": null, "log_moment_slope_with_log_volume": null, "hydrostatic_bulk_modulus_GPa": null}, "structure": {"cell": {"a": 6.412, "b": 5.961, "c": 7.916, "beta": 113.13}, "sites": [["V", "4e", 0.1331, 0.1082, 0.2118], ["As", "4e", 0.294, 0.6013, 0.1441], ["O", "4e", 0.1134, 0.6705, 0.5701], ["O", "4e", 0.1459, 0.0534, 0.7441], ["O", "4e", 0.2879, 0.4871, 0.9496], ["O", "4e", 0.449, 0.1691, 0.2068]], "relaxed_in": "r²SCAN", "starting_structure": "a calculated one from the Materials Project"}, "ground_state": {"method": "r²SCAN", "program": "dft", "energy_above_hull_meV_per_atom": 164, "band_gap_eV": 0.87, "magnetic_order": "ferromagnetic"}, "notes_on_the_results": {"notes": ["Under pressure the structure rearranges, with atoms moving by up to 0.12 Å, so the numbers that follow may be far off, and don't count as results. With 2% less and more volume (steps of 0.02 in ln V), and the shape and atoms relaxed, in the same magnetic order, the pressure changes by +1.31 and −2.05 GPa, which is a bulk modulus of 84.0 GPa. Each 1% of volume changes a by 0.15%, b by 0.10% and c by 0.60%, and the angles too. The r²SCAN gap changes by −55 meV when squeezed and by +44 meV when stretched. Those make no single slope. The squeezed side alone gives a dE/d ln V of 2.73 eV and the stretched side 2.18, and neither counts as a result. The least direct gap changes by −52 meV when squeezed and by +32 meV when stretched. Those make no single slope. The squeezed side alone gives a dE/d ln V of 2.62 eV and the stretched side 1.59, and neither counts as a result. The integral of the spin density's size, which is 0.35 μB per atom, changes by +0.01% when squeezed and by +0.22% when stretched, so d ln m/d ln V is 0.05. The net moment doesn't change.", "The remaining notes are on the crystal's structure and ground state.", "Another structure of this formula, one built by analogy with a form of VPO₄, in space group Cmcm, lies 90 meV per atom below the crystal.", "Without a U, the gap in r²SCAN of a compound with moments on an open d shell can be several times too narrow."]}, "run_times": {"this_property": ["r²SCAN relaxation in a fixed cell, 9 runs (24 atoms, 150 k-points, spin-polarised): from 43 s (6 steps) to 3.1 min (7 steps) on 16 vCPUs, summing to 15 min.", "r²SCAN single point with band energies, 3 runs (24 atoms, 150 k-points, spin-polarised): from 37 s to 69 s (both of those: bands at 66 k-points) on 16 vCPUs (Intel Xeon), summing to 2.6 min.", "Together these used 4.6 vCPU-hours."]}}